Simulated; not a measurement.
{"formula": "SrSnO3", "space_group": "Imma", "property": "Seebeck coefficient against doping and temperature", "of": {"carriers": "electrons"}, "method": {"name": "Boltzmann equation at a constant relaxation time, on HSE06's bands with spin–orbit coupling, as our own script fitted them to its levels and r²SCAN's", "program": "The DFT code and BoltzTraP2 26.3.1", "known_error": "In our only tests with gaps over 1 eV in r²SCAN, on three oxides and TiCoSb, whose gaps reach 2.2 eV, it fell short of all 14 measured coefficients, typically by a third."}, "notes": ["BoltzTraP2 interpolated the bands from 285 k-points that symmetry leaves distinct, and misses further points near the edges by about 1 meV.", "Each mass is that of one parabolic band with as many electrons and the same conductivity or Seebeck coefficient.", "The values without an axis are for grains of all orientations side by side.", "While one sign of carrier conducts, the coefficient depends on how the relaxation time changes with energy, and not on its length. The second set of values has scattering in proportion to the density of states, which in doped crystals missed measurements by more, nearly always falling short, and sometimes had the wrong sign.", "The highest power factor is sought among the dopings of 10¹⁷ to 10²¹ per cm³ that give the coefficient the carriers' own sign, and leave the Fermi level within 0.5 eV of the gap.", "Doping only moves the Fermi level in the static crystal's bands, which is crude at 10²¹ per cm³. Phonon drag and polarons are left out, and whether the crystal can be so doped or so heated isn't calculated.", "The remaining notes are on the crystal's structure and ground state.", "The gap in r²SCAN is typically 20 to 30% too narrow, by our tests."], "caution": "Some of these results are doubtful; see the notes after them.", "structure": {"cell": {"a": 5.717, "b": 8.05, "c": 5.763}, "sites": [["Sr", "4e", 0, 0.25, 0.4927], ["Sn", "4a", 0, 0, 0], ["O", "4e", 0, 0.25, 0.9267], ["O", "8g", 0.25, 0.0402, 0.25]], "relaxed_in": "r²SCAN", "starting_structure": "a calculated one from the Materials Project"}, "values": {"net_doping_per_cm3": [1e+18, 1e+19, 1e+20, 1e+21], "seebeck_coefficient_microvolt_per_K": {"300 K": [-346, -161, -45, null], "600 K": [-435, -242, -86, null], "900 K": [-489, -294, -121, null]}, "seebeck_coefficient_with_scattering_by_density_of_states_microvolt_per_K": {"300 K": [-299, -123, -28, null], "600 K": [-388, -198, -57, null], "900 K": [-440, -246, -84, null]}, "seebeck_coefficient_by_axis_microvolt_per_K": {"a": {"300 K": [-345, -161, -45, null], "600 K": [-435, -242, -86, null], "900 K": [-488, -293, -121, null]}, "b": {"300 K": [-346, -161, -45, null], "600 K": [-435, -242, -86, null], "900 K": [-489, -293, -121, null]}, "c": {"300 K": [-346, -161, -45, null], "600 K": [-436, -243, -87, null], "900 K": [-490, -294, -122, null]}}, "conductivity_over_relaxation_time_1e18_per_ohm_m_s": {"300 K": [0.088, 0.88, 8.3, null], "600 K": [0.086, 0.86, 8.2, null], "900 K": [0.084, 0.84, 8.1, null]}, "conductivity_over_relaxation_time_by_axis_1e18_per_ohm_m_s": {"a": {"300 K": [0.098, 0.97, 9.1, null], "600 K": [0.095, 0.95, 9.0, null], "900 K": [0.093, 0.93, 8.9, null]}, "b": {"300 K": [0.085, 0.85, 8.0, null], "600 K": [0.083, 0.83, 7.9, null], "900 K": [0.081, 0.81, 7.8, null]}, "c": {"300 K": [0.081, 0.81, 7.7, null], "600 K": [0.08, 0.79, 7.6, null], "900 K": [0.078, 0.78, 7.5, null]}}, "fermi_level_above_the_conduction_band_bottom_eV": {"300 K": [-0.04, 0.04, 0.24, null], "600 K": [-0.13, 0.0, 0.23, null], "900 K": [-0.25, -0.06, 0.21, null]}, "conductivity_mass_in_electron_masses": {"300 K": [0.32, 0.32, 0.34, null], "600 K": [0.33, 0.33, 0.34, null], "900 K": [0.33, 0.34, 0.35, null]}, "seebeck_mass_in_electron_masses": {"300 K": [0.32, 0.31, 0.33, null], "600 K": [0.32, 0.32, 0.33, null], "900 K": [0.32, 0.32, 0.33, null]}, "highest_power_factor_over_relaxation_time_1e10_W_per_m_K2_s": {"300 K": 2.3, "600 K": 6.6, "900 K": 12}, "doping_at_that_power_factor_per_cm3": {"300 K": 2e+19, "600 K": 5e+19, "900 K": 8e+19}, "seebeck_coefficient_at_that_power_factor_microvolt_per_K": {"300 K": -130, "600 K": -130, "900 K": -133}, "gap_of_these_bands_eV": 3.48}, "ground_state": {"method": "r²SCAN", "program": "dft", "energy_above_hull_meV_per_atom": 0, "magnetic_order": "none"}, "notes_on_the_results": {"notes": ["The bands are r²SCAN's, corrected by a fit to HSE06's own levels at 56 k-points. Near the edges the fit misses a point that is left out of it by about 8 meV, on average.", "The bands have a gap of 3.48 eV, against a gap of 2.56 eV in r²SCAN with spin–orbit coupling.", "Within 0.3 eV of their bottom, the conduction bands have minima at Γ (one valley).", "A null Seebeck coefficient at one doping is where the Fermi level would lie over 0.5 eV beyond the gap, which wasn't calculated."]}, "run_times": {"this_property": ["r²SCAN+SOC single point with band energies, 4 runs (10 atoms, 4×4×4 k-mesh): from 14 s (bands at 40 k-points) to 61 s (bands at 101 k-points) on 16 vCPUs, summing to 2.7 min.", "r²SCAN+SOC single point with band energies, 3 runs (10 atoms, 4×4×4 k-mesh): from 55 s (bands at 12 k-points) to 84 s (bands at 9 k-points) on 4 vCPUs (Intel Xeon), summing to 3.3 min.", "Gaussian-process model of a hybrid's correction to the bands, 3 runs: 3 to 4 s each on 4 vCPUs (AMD EPYC), summing to 10 s.", "HSE06+SOC single point with band energies, 2 runs (10 atoms, 3×3×3 k-mesh, light settings): 4.0 min (bands at 20 k-points) and 6.1 min (bands at 28 k-points) on 16 vCPUs.", "BoltzTraP2, band interpolation and Boltzmann transport (10 atoms, 11 bands, 285 irreducible k-points): 9 s on 4 vCPUs (AMD EPYC).", "BoltzTraP2, band interpolation and search for valleys (10 atoms, 11 bands, 285 irreducible k-points): 4 s on 4 vCPUs (AMD EPYC).", "Together these used 3.6 vCPU-hours."]}}